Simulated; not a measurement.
{"formula": "Sc3HfRh4", "space_group": "R-3m", "property": "optical response and colour of a metal", "method": {"name": "r²SCAN", "program": "dft", "known_error": "In our tests on 21 metals, its reflectance near 633 nm missed the measured one by 4 percentage points in the median, but by 19 to 28 in copper, TiN and AuAl₂, and in an earlier test by 38 in VN."}, "notes": ["The spectrum is that of independent particles, without local fields or spin–orbit coupling. The free electrons' damping isn't calculated, but taken as 0.1 eV. The transitions between bands are smeared by 0.1 eV, and their lifetimes, which would smooth peaks and dips, are left out.", "A reflectance is a flat surface's at normal incidence, and the colour is that of its mirror reflection in daylight. They and ε are means over polarisations. The film is free-standing and has that mean ε, and the sunlight is AM1.5G. The sphere is far smaller than the wavelength, and a value for a range is a mean over photon energy. The dip is the lowest clear local minimum from 390 to 750 nm, and its place is only rough.", "The lowest plasmon is taken as the first energy at which ε₁ rises through zero with an ε₂ under 2, or under 5 if that zero is sharp. The strongest peak of energy loss can lie far higher. Over 8 eV ε₁ often grazes zero, so the plasmon can be many eV wide, and another zero could have counted. Its energy hasn't been tested against measurement."], "values": {"unscreened_plasma_energy_of_free_electrons_eV": 5.17, "least_unscreened_plasma_energy_over_polarisations_eV": 5.1, "polarisation_of_plasmon_and_onset": "none, as they are those of the mean ε", "lowest_plasmon_eV": 11.47, "interband_onset_eV": null, "reflectance_percent": {"450 nm": 31, "550 nm": 38, "633 nm": 52, "650 nm": 54}, "permittivity_at_633_nm": {"ε1": -3.8, "ε2": 11}, "dip_in_reflectance": {"wavelength_nm": 420, "reflectance_percent": 30}, "interband_ε2": {"0.5 eV": 51, "0.75 eV": 25, "1 eV": 21, "1.25 eV": 18, "1.5 eV": 16, "2 eV": 10, "3 eV": 6.8, "5 eV": 14}, "plasmonic_quality_−ε1/ε2_at_633_nm": 0.34, "colour_CIELAB": {"L*": 70, "a*": 9, "b*": 11, "C*": 15}, "sunlight_absorbed_by_an_opaque_piece_percent": 45, "daylight_through_a_10_nm_film_percent": 45, "width_of_hyperbolic_range_eV": 0.0, "absorption_of_a_small_sphere_in_water_um2_per_um3": {"400 to 700 nm": 20, "700 to 1350 nm": 7.4}, "mean_interband_ε2_from_800_to_2500_nm": 24}, "structure": {"cell": {"a": 4.561, "c": 22.34}, "sites": [["Sc", "3a", 0, 0, 0], ["Sc", "6c", 0, 0, 0.2515], ["Hf", "3b", 0, 0, 0.5], ["Rh", "6c", 0, 0, 0.1267], ["Rh", "6c", 0, 0, 0.3766]], "relaxed_in": "r²SCAN", "starting_structure": "a calculated one from the Alexandria database"}, "ground_state": {"method": "r²SCAN", "program": "dft", "energy_above_hull_meV_per_atom": 3, "magnetic_order": "none"}, "notes_on_the_results": {"notes": ["The free electrons' plasma energy is 5.17 eV (5.2 across c and 5.1 along c). The mean ε₁ first rises through zero at 2.24 eV, but with an ε₂ of 8.0 that is too damped to count as a plasmon. The lowest zero that is sharp, or has little loss, is the plasmon at 11.47 eV.", "Up to 8 eV, the mean ε₂ of the transitions between bands has a local peak of 24 at 4.4 eV. It is already over 1 at 0.3 eV, the lowest energy that is looked at, so no onset is given. A clear window, in which it stays under 1 just above the plasmon, is looked for only where the plasmon lies under 5 eV.", "Between 0.5 and 5 eV, a small sphere of it in water absorbs with its most prominent peak at 2.21 eV, where its cross-section for each volume is 25 μm² per μm³ and ε is −0.44 + 8.2i. By 5 eV that cross-section has risen further, to 37. The sphere's plasmon needs ε₁ near −3.5 and a small ε₂."]}, "run_times": {"this_property": ["r²SCAN single point with independent-particle optics (8 atoms, 500 k-points, 146 bands, k·p interpolation between the k-points): 2.1 min on 4 vCPUs (AMD EPYC)."]}}